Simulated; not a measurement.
{"formula": "NiRuSe4", "space_group": "P2_1/c", "property": "electric field gradients and quadrupole couplings", "method": {"name": "r²SCAN", "program": "our DFT code", "known_error": "In our tests on 74 crystals, none a known magnet or with a U, 83 quadrupole couplings lay typically 10% from the measured ones, but small ones can be far off, and in four salts with nearly degenerate d orbitals Fe's Mössbauer splittings were mostly 1.6 to 3 times too large."}, "notes": ["The gradients are for atoms at rest. Vzz is the tensor's principal value of largest size. A coupling is the size of eQVzz/h, for the isotope's tabulated quadrupole moment Q (Stone, IAEA, INDC(NDS)-0833, 2021). A site's number counts its element's sites in the structure's order.", "The gradient at Ni is less sure than the known error says. In our repeats of gradients over 0.3 × 10²¹ V/m² that passed our other checks, our DFT code's and VASP's sizes differed by over a quarter at 17 of 48 sites of Ni and 12 of 44 of Ir, against 4% of all others.", "The gradients are those of the magnetic state, whose order, uneven filling of the orbitals or slight distortion can give a site a gradient or an asymmetry that the structure's symmetry forbids. Where it makes a site's atoms differ, the largest is given. An NQR line leaves out the hyperfine field of that order, which would split it.", "The remaining notes are on the crystal's structure and ground state.", "r²SCAN's large moments can open a gap in a chalcogenide or pnictide of Fe, Co or Ni that is really a metal, as FeSe is, though a real gap may also be over twice as wide.", "r²SCAN can choose the wrong magnetic order, or give one to a crystal that really has none."], "caution": "Some of these results are doubtful; see the notes after them.", "structure": {"cell": {"a": 6.002, "b": 6.006, "c": 6.004, "beta": 90.21}, "sites": [["Ni", "2a", 0, 0, 0], ["Ru", "2d", 0.5, 0, 0.5], ["Se", "4e", 0.1194, 0.115, 0.3866], ["Se", "4e", 0.3871, 0.6204, 0.3789]], "relaxed_in": "r²SCAN", "starting_structure": "a calculated one, made by putting other elements into a structure from the Materials Project or the Crystallography Open Database and relaxing it with the learned potential PET-OMat"}, "values": {"sites": {"Ni": {"Vzz_1e21_V_per_m2": -1.75, "asymmetry": 0.81, "Vzz_axis": "at 51° to its shortest bond (to Se)", "isotope": "61Ni", "quadrupole_coupling_size_MHz": 6.84, "highest_NQR_line_MHz": 3.77}, "Ru": {"Vzz_1e21_V_per_m2": -4.3, "asymmetry": 0.28, "isotope": "101Ru", "quadrupole_coupling_size_MHz": 47.8, "highest_NQR_line_MHz": 14.1}, "Se1": {"Vzz_1e21_V_per_m2": 36.4, "asymmetry": 0.06}, "Se2": {"Vzz_1e21_V_per_m2": 32.8, "asymmetry": 0.15}}}, "ground_state": {"method": "r²SCAN", "program": "our DFT code", "energy_above_hull_meV_per_atom": 8, "magnetic_order": "antiferromagnetic"}, "notes_on_the_results": {"notes": ["By Löwdin's projections, Ni's d orbitals hold 8.64 electrons, and dxy + dx²−y² − (dxz + dyz)/2 − dz² is −0.07, with z along the axis of Vzz. These counts move charge from anions to cations, so they compare only between sites with like neighbours, and to about 0.03 electron. A positive imbalance makes Vzz more positive, but uneven p orbitals, which aren't counted, often outweigh it.", "Where the asymmetry is near 1, Vzz's sign and axis say little."]}, "run_times": {"this_property": ["Our DFT code, r²SCAN single point with electric field gradients (12 atoms, 180 k-points, spin-polarised): 51 s on 16 vCPUs (AMD EPYC).", "Our DFT code, r²SCAN single point (12 atoms, 180 k-points, spin-polarised): 60 s on 16 vCPUs (AMD EPYC).", "Together these used 30 vCPU-minutes."]}}